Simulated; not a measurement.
{"formula": "SrAuBi", "space_group": "P6_3/mmc", "property": "orbital make-up of the electronic states", "method": {"name": "r²SCAN+rVV10, with Löwdin's projections of the states", "program": "our DFT code", "known_error": "In our tests on 61 crystals, our DFT code and VASP agreed within 0.05 eV on a centre and 1 point on a share nine times in ten, but another choice of orbitals often changes a share by 10 to 60% of itself, and typically moves a centre by 0.1 eV, or by 0.3 for an early metal's d and 0.7 for a metal's p."}, "notes": ["Our DFT code projects the states on free atoms' orbitals, made orthogonal by Löwdin's method, and our own script averages over energy, so counts and shares are approximate.", "A shell's centre is the mean energy of the middle 80% of its filled states, over all its element's atoms, and its marks are the means around their 10% and 90% points. Its count includes its share of the bonds, so a formally empty shell has one too.", "Energies are from the Fermi level, and states are counted down to −12 eV, or −17 for Bi 6s and Bi 6p. A shell may have gaps between its marks, so its centre is a mean and needn't be a level. Weight in a distant band can pull a mark far out, and the centre too.", "Densities of states are of both spins, and are converged to about 5%, except beside narrow peaks and in dips. Those at the Fermi level are averaged over about 0.1 eV, so beside a steep edge they take in its tail.", "The rest of the states lies in shells that aren't named, such as most elements' outer s, or in no orbital, as between the atoms. Most metals' empty p shells aren't projected on, so their neighbours' counts and shares take in part of that weight.", "The empty d shell of Sr is projected on for the shares, and not for the counts.", "The d shell of Sr is wide enough to take in part of the neighbours' states, so its weight at the Fermi level can be too high.", "These states are calculated without spin–orbit coupling, which would split Au 5d and Bi 6p."], "caution": "The crystal's structure or ground state is in some doubt; see the notes after the results.", "structure": {"cell": {"a": 4.83, "c": 8.7}, "sites": [["Sr", "2a", 0, 0, 0], ["Au", "2c", "1/3", "2/3", 0.25], ["Bi", "2d", "1/3", "2/3", 0.75]], "relaxed_in": "r²SCAN+rVV10", "starting_structure": "a calculated one from the Open Quantum Materials Database"}, "values": {"filled_shells": {"Au 5d": {"electrons_per_atom": 9.8, "centre_eV": -4.95, "lower_mark_eV": -5.8, "upper_mark_eV": -3.9}, "Bi 6s": {"electrons_per_atom": 1.8, "centre_eV": -11.51, "lower_mark_eV": -11.9, "upper_mark_eV": -7.1}, "Bi 6p": {"electrons_per_atom": 4.4, "centre_eV": -2.8, "lower_mark_eV": -5.9, "upper_mark_eV": -1.1}}, "states_at_the_fermi_level_per_eV_per_atom": 0.036, "mean_states_per_eV_per_atom_in_ranges_from_the_fermi_level": {"−1.5 to 0 eV": 0.37, "−0.3 to 0 eV": 0.057, "0 to 0.3 eV": 0.03, "0 to 1.5 eV": 0.44}, "shares_at_the_fermi_level_percent": {"Bi 6p": 44, "Sr 4d": 21, "Au 5d": 11, "Bi 6s": 4, "the rest": 20}, "states_at_the_fermi_level_per_eV_per_atom_of_its_element": {"Sr 4d": 0.022, "Au 5d": 0.012, "Bi 6s": 0.005, "Bi 6p": 0.047}}, "ground_state": {"method": "r²SCAN+rVV10", "program": "our DFT code", "energy_above_hull_meV_per_atom": 0, "magnetic_order": "none"}, "notes_on_the_results": {"notes": ["Within 1.5 eV of the Fermi level the density of states, per eV and atom and averaged over about 0.1 eV, is highest (1.25) at −1.15 eV. It stays above half of that from −1.43 to −1.02 eV. Within 1.5 eV of the Fermi level it is lowest (0.021) at +0.05 eV.", "The remaining notes are on the crystal's structure and ground state.", "Learned potentials relaxed some other structures of this formula and put them higher, and DFT didn't calculate them, so one may still be lower."]}, "run_times": {"this_property": ["Our DFT code, r²SCAN+rVV10 single point with density of states, 2 runs (6 atoms, 324 k-points, 2,048-point k-mesh for the density of states): 10 to 14 s each on 16 vCPUs (AMD EPYC).", "Of these, the runs added for the analysis of the shells (methods run: r²SCAN+rVV10) used 2.7 vCPU-minutes.", "Of these, the runs added for the analysis of the Fermi level (methods run: r²SCAN+rVV10) used 3.7 vCPU-minutes.", "A calculation may also rest on runs that weren't added for it."]}}